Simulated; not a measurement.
{"formula": "Cs2Hg3S4", "space_group": "Ibam", "property": "infrared spectrum", "method": {"name": "r²SCAN+rVV10, from the harmonic vibrations at Γ and the Born charges, with the response to a field in r²SCAN", "program": "dft", "known_error": "In our tests of r²SCAN on 200 measured infrared and Raman lines of 41 crystals, half of the frequencies were within 1.6% and nine in ten within 7%, soft ones worst, but no intensity was compared with a measurement."}, "notes": ["By symmetry, the optical modes are 6Ag + 8B1g + 6B2g + 7B3g, seen in Raman spectra alone; 6B1u + 6B2u + 7B3u, seen in infrared spectra alone; and 5Au, seen in neither.", "Only a few kinds of bond are examined in naming a mode's motion, so it may also stretch others.", "The lines are at their harmonic, transverse frequencies. Stability away from Γ wasn't calculated. Intensities are areas, averaged over directions and for a mole of the formula as it's written. A relative one has the largest as 100, and is null where symmetry forbids the line. Brackets give the direction of the field that is absorbed. Only the main shares of the kinetic energy are given.", "The values leave out spin–orbit coupling.", "The remaining notes are on the crystal's structure and ground state.", "The gap in r²SCAN+rVV10 is typically 20 to 30% too narrow, by our tests."], "caution": "Some of these results are doubtful; see the notes after them.", "values": {"infrared_active_lines": 19, "strongest_line_cm-1": 104, "its_intensity_km_per_mol": 389, "total_intensity_km_per_mol": 1858, "highest_polar_longitudinal_frequency_cm-1": 360, "lines": [{"frequency_cm-1": 34, "symmetry": "B2u (∥ b)", "relative_intensity": 17, "raman_active": false, "kinetic_energy": "Cs 48%, Hg 37%"}, {"frequency_cm-1": 36, "symmetry": "B2g", "relative_intensity": null, "raman_active": true, "kinetic_energy": "Hg 91%"}, {"frequency_cm-1": 37, "symmetry": "B3g", "relative_intensity": null, "raman_active": true, "kinetic_energy": "Hg 93%"}, {"frequency_cm-1": 38, "symmetry": "B1g", "relative_intensity": null, "raman_active": true, "kinetic_energy": "Hg 78%"}, {"frequency_cm-1": 39, "symmetry": "B3u (∥ a)", "relative_intensity": 1, "raman_active": false, "kinetic_energy": "Cs 60%, Hg 37%"}, {"frequency_cm-1": 39, "symmetry": "B2g", "relative_intensity": null, "raman_active": true, "kinetic_energy": "Hg 67%, Cs 27%"}, {"frequency_cm-1": 41, "symmetry": "Au", "relative_intensity": null, "raman_active": false, "kinetic_energy": "Hg 64%, Cs 30%"}, {"frequency_cm-1": 42, "symmetry": "B3g", "relative_intensity": null, "raman_active": true, "kinetic_energy": "Hg 62%, Cs 30%"}, {"frequency_cm-1": 43, "symmetry": "B3u (∥ a)", "relative_intensity": 4, "raman_active": false, "kinetic_energy": "Hg 54%, Cs 33%"}, {"frequency_cm-1": 43, "symmetry": "B1u (∥ c)", "relative_intensity": 0, "raman_active": false, "kinetic_energy": "Hg 88%"}, {"frequency_cm-1": 44, "symmetry": "B2u (∥ b)", "relative_intensity": 0, "raman_active": false, "kinetic_energy": "Cs 99%"}, {"frequency_cm-1": 44, "symmetry": "Ag", "relative_intensity": null, "raman_active": true, "kinetic_energy": "Hg 79%, Cs 19%"}, {"frequency_cm-1": 49, "symmetry": "Ag", "relative_intensity": null, "raman_active": true, "kinetic_energy": "Cs 84%, Hg 15%"}, {"frequency_cm-1": 50, "symmetry": "B1g", "relative_intensity": null, "raman_active": true, "kinetic_energy": "Hg 60%, Cs 38%"}, {"frequency_cm-1": 50, "symmetry": "B1u (∥ c)", "relative_intensity": 1, "raman_active": false, "kinetic_energy": "Hg 94%"}, {"frequency_cm-1": 52, "symmetry": "B1g", "relative_intensity": null, "raman_active": true, "kinetic_energy": "Hg 57%, Cs 33%"}, {"frequency_cm-1": 57, "symmetry": "B3g", "relative_intensity": null, "raman_active": true, "kinetic_energy": "Cs 56%, Hg 35%"}, {"frequency_cm-1": 60, "symmetry": "B3u (∥ a)", "relative_intensity": 0, "raman_active": false, "kinetic_energy": "Hg 80%, Cs 18%"}, {"frequency_cm-1": 61, "symmetry": "B2u (∥ b)", "relative_intensity": 0, "raman_active": false, "kinetic_energy": "Hg 93%"}, {"frequency_cm-1": 63, "symmetry": "B1g", "relative_intensity": null, "raman_active": true, "kinetic_energy": "Cs 56%, Hg 40%"}, {"frequency_cm-1": 66, "symmetry": "Au", "relative_intensity": null, "raman_active": false, "kinetic_energy": "Cs 68%, Hg 32%"}, {"frequency_cm-1": 66, "symmetry": "B2g", "relative_intensity": null, "raman_active": true, "kinetic_energy": "Cs 65%, Hg 32%"}, {"frequency_cm-1": 66, "symmetry": "Ag", "relative_intensity": null, "raman_active": true, "kinetic_energy": "Cs 92%"}, {"frequency_cm-1": 73, "symmetry": "B1u (∥ c)", "relative_intensity": 18, "raman_active": false, "kinetic_energy": "Cs 72%, Hg 21%"}, {"frequency_cm-1": 74, "symmetry": "B3u (∥ a)", "relative_intensity": 8, "raman_active": false, "kinetic_energy": "Cs 55%, Hg 38%"}, {"frequency_cm-1": 76, "symmetry": "B1g", "relative_intensity": null, "raman_active": true, "kinetic_energy": "Cs 60%, Hg 33%"}, {"frequency_cm-1": 78, "symmetry": "B3g", "relative_intensity": null, "raman_active": true, "kinetic_energy": "Hg 81%"}, {"frequency_cm-1": 93, "symmetry": "B3u (∥ a)", "relative_intensity": 42, "raman_active": false, "kinetic_energy": "S 89%"}, {"frequency_cm-1": 104, "symmetry": "B1u (∥ c)", "relative_intensity": 10, "raman_active": false, "kinetic_energy": "S 94%"}, {"frequency_cm-1": 104, "symmetry": "B2u (∥ b)", "relative_intensity": 100, "raman_active": false, "kinetic_energy": "S 73%, Cs 25%"}, {"frequency_cm-1": 117, "symmetry": "B3g", "relative_intensity": null, "raman_active": true, "kinetic_energy": "S 95%"}, {"frequency_cm-1": 123, "symmetry": "Au", "relative_intensity": null, "raman_active": false, "kinetic_energy": "S 95%"}, {"frequency_cm-1": 129, "symmetry": "B1g", "relative_intensity": null, "raman_active": true, "kinetic_energy": "S 96%"}, {"frequency_cm-1": 143, "symmetry": "B2g", "relative_intensity": null, "raman_active": true, "kinetic_energy": "S 97%"}, {"frequency_cm-1": 144, "symmetry": "Ag", "relative_intensity": null, "raman_active": true, "kinetic_energy": "S 95%"}, {"frequency_cm-1": 201, "symmetry": "B3g", "relative_intensity": null, "raman_active": true, "kinetic_energy": "S 96%", "motion": "stretches Hg–S"}, {"frequency_cm-1": 209, "symmetry": "B1g", "relative_intensity": null, "raman_active": true, "kinetic_energy": "S 91%", "motion": "stretches Hg–S"}, {"frequency_cm-1": 212, "symmetry": "B1u (∥ c)", "relative_intensity": 34, "raman_active": false, "kinetic_energy": "S 91%", "motion": "stretches Hg–S"}, {"frequency_cm-1": 216, "symmetry": "B3u (∥ a)", "relative_intensity": 67, "raman_active": false, "kinetic_energy": "S 95%", "motion": "stretches Hg–S"}, {"frequency_cm-1": 216, "symmetry": "B2u (∥ b)", "relative_intensity": 45, "raman_active": false, "kinetic_energy": "S 92%", "motion": "stretches Hg–S"}, {"frequency_cm-1": 217, "symmetry": "B2g", "relative_intensity": null, "raman_active": true, "kinetic_energy": "S 91%", "motion": "stretches Hg–S"}, {"frequency_cm-1": 243, "symmetry": "Ag", "relative_intensity": null, "raman_active": true, "kinetic_energy": "S 100%", "motion": "stretches Hg–S"}, {"frequency_cm-1": 243, "symmetry": "Au", "relative_intensity": null, "raman_active": false, "kinetic_energy": "S 100%", "motion": "stretches Hg–S"}, {"frequency_cm-1": 313, "symmetry": "B2u (∥ b)", "relative_intensity": 3, "raman_active": false, "kinetic_energy": "S 100%", "motion": "stretches Hg–S"}, {"frequency_cm-1": 313, "symmetry": "B2g", "relative_intensity": null, "raman_active": true, "kinetic_energy": "S 100%", "motion": "stretches Hg–S"}, {"frequency_cm-1": 318, "symmetry": "Au", "relative_intensity": null, "raman_active": false, "kinetic_energy": "S 100%", "motion": "stretches Hg–S"}, {"frequency_cm-1": 323, "symmetry": "Ag", "relative_intensity": null, "raman_active": true, "kinetic_energy": "S 100%", "motion": "stretches Hg–S"}, {"frequency_cm-1": 341, "symmetry": "B3u (∥ a)", "relative_intensity": 84, "raman_active": false, "kinetic_energy": "S 78%, Hg 22%", "motion": "stretches Hg–S"}, {"frequency_cm-1": 343, "symmetry": "B3g", "relative_intensity": null, "raman_active": true, "kinetic_energy": "S 79%, Hg 21%", "motion": "stretches Hg–S"}, {"frequency_cm-1": 346, "symmetry": "B1u (∥ c)", "relative_intensity": 42, "raman_active": false, "kinetic_energy": "S 78%, Hg 22%", "motion": "stretches Hg–S"}, {"frequency_cm-1": 355, "symmetry": "B1g", "relative_intensity": null, "raman_active": true, "kinetic_energy": "S 80%, Hg 20%", "motion": "stretches Hg–S"}]}, "structure": {"cell": {"a": 6.252, "b": 11.627, "c": 14.379}, "sites": [["Cs", "8j", 0.2407, 0.3799, 0], ["Hg", "4a", 0, 0, 0.25], ["Hg", "8g", 0, 0.3431, 0.25], ["S", "16k", 0.2215, 0.1326, 0.1414]], "relaxed_in": "r²SCAN+rVV10", "starting_structure": "a measured one from the Crystallography Open Database"}, "ground_state": {"method": "r²SCAN+rVV10", "program": "dft", "energy_above_hull_meV_per_atom": 0, "magnetic_order": "none"}, "notes_on_the_results": {"notes": ["The second strongest line, at 341 cm⁻¹, is 84% as strong as the strongest, so a small error could make them change places.", "The Born charges, as means over directions and each element's atoms, are 1.44 for Cs, 1.78 for Hg and −2.06 for S. A line's dipole needn't follow from the mean Born charges, since their principal values run from 0.56 to 2.66 for Hg and from −2.55 to −1.67 for S."]}, "run_times": {"this_property": ["r²SCAN+rVV10 finite-difference Γ-point phonons with their ground state (18 atoms, 45 k-points): 2.4 min on 16 vCPUs (AMD EPYC).", "r²SCAN DFPT permittivity and Born charges with their ground state (18 atoms, 45 k-points, further k-points of its own for the field's response): 56 s on 16 vCPUs (Intel Xeon).", "Together these used 53 vCPU-minutes."]}}